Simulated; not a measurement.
{"formula": "CuVTe2", "space_group": "P2_1/m", "property": "plasma frequency and Fermi velocity", "method": {"name": "r²SCAN", "program": "The DFT code and BoltzTraP2 26.3.1", "known_error": "In our tests on 28 metals, its plasma frequencies missed the measured ones by 13% in the median and were mostly too high, most of all in the magnets Fe and FeSn, at 1.7 and 2.6 times the measured."}, "notes": ["BoltzTraP2 interpolated the bands from 2228 irreducible k-points. The sums over the Fermi surface are at 300 K, without spin–orbit coupling. The plasma frequency is Drude's, unscreened. All electrons are taken to have one mean free path λ, which isn't calculated. Correlations that make electrons heavier are left out.", "These are the figures of the magnetic order that is given, and can change much with that order.", "The remaining notes are on the crystal's structure and ground state.", "r²SCAN can give a metal moments that are too large, or that the real one lacks, and can choose the wrong order."], "caution": "Some of these results are doubtful; see the notes after them.", "values": {"plasma_frequency_eV": 0.81, "rms_fermi_velocity_1e5_m_per_s": 2.09, "resistivity_times_mean_free_path_1e-16_ohm_m2": 206, "lowest_plasma_frequency_eV": 0.64, "highest_plasma_frequency_eV": 0.95, "resistivity_times_mean_free_path_along_best_axis_1e-16_ohm_m2": 160, "resistivity_times_mean_free_path_along_worst_axis_1e-16_ohm_m2": 262, "spin_polarisation_of_current_percent": 34}, "structure": {"cell": {"a": 6.804, "b": 4.039, "c": 7.08, "beta": 108.71}, "sites": [["Cu", "2e", 0.1029, 0.25, 0.095], ["V", "2e", 0.299, 0.25, 0.5043], ["Te", "2e", 0.5067, 0.25, 0.2398], ["Te", "2e", 0.9904, 0.25, 0.7078]], "relaxed_in": "r²SCAN", "starting_structure": "a calculated one from the Alexandria database"}, "ground_state": {"method": "r²SCAN", "program": "dft", "energy_above_hull_meV_per_atom": 6, "magnetic_order": "ferromagnetic", "kind_of_order_is_decided_in_this_method": false}, "notes_on_the_results": {"notes": ["The plasma frequency is 0.95 eV at 3° from c, 0.80 along b and 0.64 at 3° from the normal to the bc plane, with a root mean square of 0.81.", "The resistivity times λ is 160 × 10⁻¹⁶ Ω m² along c, 222 along b and 262 normal to the bc plane, with a harmonic mean of 206.", "The mean plasma frequency is 0.66 eV for the majority spin and 0.46 eV for the minority spin, which add in squares. In these sums the two spins have 0.12 and 0.01 states per eV and atom, with root-mean-square velocities of 1.78 and 4.29 × 10⁵ m/s. With one relaxation time, the current's spin polarisation is 34%, in favour of the majority spin.", "In this method it has few carriers, whose number rests on a slight overlap of the bands, so these figures are only rough.", "The remaining notes are on the crystal's structure and ground state.", "The magnetic order is undecided, since the lowest states are too close to rank with confidence.", "Spin–orbit coupling takes the ground state's density of states at the Fermi level from 0.14 to 0.19 per eV per atom."]}, "run_times": {"this_property": ["r²SCAN single point with band energies, 11 runs (8 atoms, 480 k-points, spin-polarised): from 23 s (bands at 113 k-points) to 34 s (bands at 557 k-points) on 16 vCPUs (AMD EPYC), summing to 5.5 min.", "BoltzTraP2, band interpolation and Boltzmann transport, 4 runs (8 atoms, 7 bands): from 3 s (113 irreducible k-points) to 21 s (2,228 irreducible k-points) on 4 vCPUs (Intel Xeon), summing to 31 s.", "Together these used 90 vCPU-minutes."]}}